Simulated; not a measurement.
{"formula": "TaMnRuPt", "space_group": "Pmmm", "property": "Bader charges", "method": {"name": "r²SCAN, with Bader's analysis of the density", "program": "our DFT code", "known_error": "In our tests on over 100 crystals, our DFT code's and VASP's mean charges of an element differed by 0.01 e in the median, and by about 0.3 e at most, in perchlorates, where our DFT code's match a calculation with all the electrons."}, "notes": ["A Bader charge is not an oxidation state: in a salt it's usually smaller, and in an alloy it also counts how the atoms share the space.", "Our own script averages the atoms' charges, and gives any maximum of the density on a bond between two like atoms of a non-metal or metalloid to those atoms.", "Electrons between the atoms, as in an electride, count as an atom's unless the density has a maximum there.", "The values leave out spin–orbit coupling.", "The remaining notes are on the crystal's structure and ground state.", "r²SCAN can give a metal moments that are too large, or that the real one lacks, and can choose the wrong order."], "caution": "The crystal's structure or ground state is in some doubt; see the notes after the results.", "values": {"mean_charges_e": {"Ta": 1.41, "Mn": 0.71, "Ru": -0.72, "Pt": -1.4}, "mean_basin_volumes_Å3": {"Ta": 12.9, "Mn": 10.5, "Ru": 16.8, "Pt": 19.6}}, "structure": {"cell": {"a": 3.641, "b": 3.923, "c": 4.191}, "sites": [["Ta", "1a", 0, 0, 0], ["Mn", "1g", 0, 0.5, 0.5], ["Ru", "1f", 0.5, 0.5, 0], ["Pt", "1d", 0.5, 0, 0.5]], "relaxed_in": "r²SCAN", "starting_structure": "a calculated one from the Alexandria database"}, "ground_state": {"method": "r²SCAN", "program": "our DFT code", "energy_above_hull_meV_per_atom": 86, "magnetic_order": "antiferromagnetic"}, "notes_on_the_results": {"notes": ["The remaining notes are on the crystal's structure and ground state.", "In its magnetic order, a distortion shifts atoms by up to 0.02 Å, which is averaged out in the structure that is given."]}, "run_times": {"this_property": ["Our DFT code, r²SCAN single point with Bader charges (16 atoms, 896 k-points, spin-polarised): 2.5 min on 16 vCPUs (AMD EPYC)."]}}